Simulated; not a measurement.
{"formula": "HfTi2Pd4Sb4", "space_group": "I-42m", "property": "electric field gradients and quadrupole couplings", "method": {"name": "r²SCAN", "program": "dft", "known_error": "In our tests on 74 crystals, 83 quadrupole couplings of various elements lay typically 10% from the measured ones, and within 25% four times in five, though small ones can be far off."}, "notes": ["The gradients are for atoms at rest. Vzz is the tensor's principal value of largest size. A coupling is the size of eQVzz/h, for the isotope's tabulated quadrupole moment Q (Stone, IAEA, INDC(NDS)-0833, 2021). A site's number counts its element's sites in the structure's order.", "Spin–orbit coupling is left out, which can move the gradients at and beside Hf and Sb. In our tests it moved some heavy elements' by next to nothing, and Bi's in Bi₂Se₃ by over half."], "caution": "Some of these results are doubtful; see the notes after them.", "structure": {"cell": {"a": 6.233, "c": 12.271}, "sites": [["Hf", "2a", 0, 0, 0], ["Ti", "4d", 0, 0.5, 0.25], ["Pd", "8i", 0.2405, 0.2405, 0.1317], ["Sb", "4c", 0, 0.5, 0], ["Sb", "4e", 0, 0, 0.2608]], "relaxed_in": "r²SCAN", "starting_structure": "a calculated one from the Open Quantum Materials Database"}, "values": {"sites": {"Hf": {"Vzz_1e21_V_per_m2": -4.95, "asymmetry": 0.0, "isotope": "177Hf", "quadrupole_coupling_size_MHz": 403, "highest_NQR_line_MHz": 86.4}, "Ti": {"Vzz_1e21_V_per_m2": 0.27, "asymmetry": 0.0, "isotope": "49Ti", "quadrupole_coupling_size_MHz": 1.61, "highest_NQR_line_MHz": 0.344}, "Pd": {"Vzz_1e21_V_per_m2": null}, "Sb1": {"Vzz_1e21_V_per_m2": -3.52, "asymmetry": 0.91, "Vzz_axis": "at right angles to c", "isotope": "121Sb", "quadrupole_coupling_size_MHz": 46.2, "highest_NQR_line_MHz": 12.4}, "Sb2": {"Vzz_1e21_V_per_m2": -7.5, "asymmetry": 0.71, "Vzz_axis": "at right angles to c", "isotope": "121Sb", "quadrupole_coupling_size_MHz": 98.5, "highest_NQR_line_MHz": 27.3}}}, "ground_state": {"method": "r²SCAN", "program": "dft", "energy_above_hull_meV_per_atom": 5, "magnetic_order": "none"}, "notes_on_the_results": {"notes": ["In 10²¹ V/m², Vzz comes out as −3.08 (asymmetry 0.55) at Pd. That isn't given as a value, since it's what is left of large parts that cancel, on which our codes have disagreed.", "By Löwdin's projections, Sb1's p orbital along the axis of Vzz holds 1.27 electrons, and the two across it 1.25 each on average; Sb2's p orbital along the axis of Vzz holds 1.31 electrons, and the two across it 1.22 each on average. These counts move charge from anions to cations, so they compare only between sites with like neighbours, and to about 0.03 electron. In our tests an imbalance of under 0.2 electron followed the gradient poorly.", "Where the asymmetry is near 1, Vzz's sign and axis say little.", "The remaining notes are on the crystal's structure and ground state.", "Without spin–orbit coupling, a narrow gap in r²SCAN of a compound of Sb, Te, Hg or Tl can be too wide as well as too narrow."]}, "run_times": {"this_property": ["r²SCAN single point with electric field gradients (11 atoms, 144 k-points): 17 s on 4 vCPUs (AMD EPYC).", "r²SCAN single point (11 atoms, 144 k-points): 29 s on 4 vCPUs (AMD EPYC).", "Together these used 3.1 vCPU-minutes."]}}